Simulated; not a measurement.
{"formula": "PrCoGe3", "space_group": "I4mm", "property": "plasma frequency and Fermi velocity", "method": {"name": "r²SCAN", "program": "Our DFT code and BoltzTraP2 26.3.1", "known_error": "In our tests on 28 metals, its plasma frequencies missed the measured ones by 13% in the median and were mostly too high, most of all in the magnets Fe and FeSn, at 1.7 and 2.6 times the measured."}, "notes": ["BoltzTraP2 interpolated the bands from 528 irreducible k-points. The sums over the Fermi surface are at 300 K, without spin–orbit coupling. The plasma frequency is Drude's, unscreened. All electrons are taken to have one mean free path λ, which isn't calculated. Correlations that make electrons heavier are left out.", "The remaining notes are on the crystal's structure and ground state.", "Pr is calculated as trivalent, with its 4f electrons held in the core, so their moment and levels are left out. Its PAW file is pslibrary's, regenerated with an added f projector that was set by agreement with VASP."], "caution": "The crystal's structure or ground state is in some doubt; see the notes after the results.", "structure": {"cell": {"a": 4.315, "c": 9.836}, "sites": [["Pr", "2a", 0, 0, 0], ["Co", "2a", 0, 0, 0.3337], ["Ge", "2a", 0, 0, 0.5655], ["Ge", "4b", 0, 0.5, 0.2416]], "relaxed_in": "r²SCAN", "starting_structure": "a calculated one from the Materials Project"}, "values": {"plasma_frequency_eV": 3.52, "rms_fermi_velocity_1e5_m_per_s": 5.05, "resistivity_times_mean_free_path_1e-16_ohm_m2": 21.2, "lowest_plasma_frequency_eV": 3.43, "highest_plasma_frequency_eV": 3.56, "resistivity_times_mean_free_path_along_best_axis_1e-16_ohm_m2": 19.6, "resistivity_times_mean_free_path_along_worst_axis_1e-16_ohm_m2": 22.0}, "ground_state": {"method": "r²SCAN", "program": "our DFT code", "energy_above_hull_meV_per_atom": 0, "magnetic_order_without_4f_moments": "none"}, "notes_on_the_results": {"notes": ["The plasma frequency is 3.56 eV in the ab plane and 3.43 along c, with a root mean square of 3.52. On their own k-mesh, these sums have 0.34 states per eV and atom at the Fermi level.", "The resistivity times λ is 22.0 × 10⁻¹⁶ Ω m² in the ab plane and 19.6 along c, with a harmonic mean of 21.2.", "The remaining notes are on the crystal's structure and ground state.", "Learned potentials relaxed some other structures of this formula and put them higher, and DFT didn't calculate them, so one may still be lower."]}, "run_times": {"this_property": ["Our DFT code, r²SCAN single point with band energies, 4 runs (5 atoms, 512 k-points): from 15 s (bands at 89 k-points) to 29 s (bands at 320 k-points) on 4 vCPUs (AMD EPYC), summing to 92 s.", "Our DFT code, r²SCAN single point with band energies (5 atoms, 512 k-points, bands at 528 k-points): 15 s on 16 vCPUs (AMD EPYC).", "BoltzTraP2, band interpolation and Boltzmann transport, 3 runs (5 atoms, 3 bands): from 6 s (89 irreducible k-points) to 7 s (210 irreducible k-points) on 4 vCPUs (AMD EPYC), summing to 19 s.", "Together these used 11 vCPU-minutes."]}}